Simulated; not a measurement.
{"formula": "Ca8Ga2Ge", "space_group": "C2/m", "property": "plasma frequency and Fermi velocity", "method": {"name": "r²SCAN", "program": "The DFT code and BoltzTraP2 26.3.1", "known_error": "In our tests on 28 metals, its plasma frequencies missed the measured ones by 13% in the median and were mostly too high, most of all in the magnets Fe and FeSn, at 1.7 and 2.6 times the measured."}, "notes": ["BoltzTraP2 interpolated the bands from 1352 irreducible k-points. The sums over the Fermi surface are at 300 K, without spin–orbit coupling. The plasma frequency is Drude's, unscreened. All electrons are taken to have one mean free path λ, which isn't calculated. Correlations that make electrons heavier are left out.", "These are the figures of the magnetic order that is given, and can change much with that order."], "caution": "The crystal's structure or ground state is in some doubt; see the notes after the results.", "structure": {"cell": {"a": 18.66, "b": 5.22, "c": 7.277, "beta": 108.97}, "sites": [["Ca", "4i", 0.0951, 0, 0.4385], ["Ca", "4i", 0.1651, 0, 0.9605], ["Ca", "4i", 0.2915, 0, 0.6871], ["Ca", "4i", 0.4709, 0, 0.207], ["Ga", "4i", 0.3198, 0, 0.2996], ["Ge", "2a", 0, 0, 0]], "relaxed_in": "r²SCAN", "starting_structure": "a calculated one from the Alexandria database"}, "values": {"plasma_frequency_eV": 1.91, "rms_fermi_velocity_1e5_m_per_s": 3.33, "resistivity_times_mean_free_path_1e-16_ohm_m2": 47.8, "lowest_plasma_frequency_eV": 1.69, "highest_plasma_frequency_eV": 2.05, "resistivity_times_mean_free_path_along_best_axis_1e-16_ohm_m2": 44.1, "resistivity_times_mean_free_path_along_worst_axis_1e-16_ohm_m2": 57.4, "spin_polarisation_of_current_percent": 71}, "ground_state": {"method": "r²SCAN", "program": "dft", "energy_above_hull_meV_per_atom": 40, "magnetic_order": "ferromagnetic", "kind_of_order_is_decided_in_this_method": false}, "notes_on_the_results": {"notes": ["The plasma frequency is 2.05 eV at 19° from the normal to the bc plane, 1.98 along b and 1.69 at 19° from c, with a root mean square of 1.91.", "The resistivity times λ is 57.4 × 10⁻¹⁶ Ω m² at 25° from c and 44.1 across that direction, with a harmonic mean of 47.8.", "The mean plasma frequency is 1.77 eV for the majority spin and 0.73 eV for the minority spin, which add in squares. In these sums the two spins have 0.33 and 0.06 states per eV and atom, with root-mean-square velocities of 3.34 and 3.27 × 10⁵ m/s. With one relaxation time, the current's spin polarisation is 71%, in favour of the majority spin.", "The remaining notes are on the crystal's structure and ground state.", "The magnetic order is undecided, since a rougher run with opposed spins, which are slight within the atomic spheres, ended near or below parallel spins and wasn't followed up. DFT often gives a metal weak moments that the real one lacks, so this one's may not be real."]}, "run_times": {"this_property": ["r²SCAN single point with band energies, 8 runs (11 atoms, 315 k-points, spin-polarised): from 41 s (bands at 70 k-points) to 68 s (bands at 320 k-points) on 16 vCPUs, summing to 7.5 min.", "BoltzTraP2, band interpolation and Boltzmann transport, 4 runs (11 atoms, 8 bands): from 2 s (70 irreducible k-points) to 10 s (1,352 irreducible k-points) on 4 vCPUs, summing to 19 s.", "Together these used 2.0 vCPU-hours."]}}